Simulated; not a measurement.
{"formula": "BaCr(AsO4)2", "space_group": "C2/m", "property": "altermagnetism and spin splitting", "method": {"name": "r²SCAN+U (U = 1 eV on Cr)", "program": "dft", "known_error": "Its classing of a given order agreed with a second analysis for all 137 antiferromagnets in our tests, so it is as sure as the calculated order and structure."}, "notes": ["These values belong to the calculated collinear order, which may well not be the real one, and another order would have others.", "In the calculated order, spins are opposed in half of the Cr–Cr pairs at 4.85 Å and in all at 5.39 Å. The real crystal's pattern can be another.", "The remaining notes are on the crystal's structure and ground state.", "r²SCAN+U can choose the wrong magnetic order, or give one to a crystal that really has none."], "structure": {"cell": {"a": 8.072, "b": 5.394, "c": 7.823, "beta": 95.4}, "sites": [["Ba", "2a", 0, 0, 0], ["Cr", "2c", 0, 0, 0.5], ["As", "4i", 0.3756, 0, 0.6987], ["O", "4i", 0.229, 0, 0.5268], ["O", "4i", 0.3147, 0, 0.8955], ["O", "8j", 0.0041, 0.2442, 0.3183]], "relaxed_in": "r²SCAN+U (U = 1 eV on Cr)", "starting_structure": "a calculated one, made by putting other elements into a structure from the Materials Project or the Crystallography Open Database and relaxing it with the learned potential PET-OMat"}, "values": {"is_altermagnet": false, "largest_spin_moment_within_a_sphere_μB": 1.73}, "ground_state": {"method": "r²SCAN+U", "program": "dft", "energy_above_hull_meV_per_atom": 28, "magnetic_order": "antiferromagnetic"}, "notes_on_the_results": {"notes": ["It isn't an altermagnet, since a translation takes one spin's atoms to the other's, which makes the two spins' bands the same at every k-point. None of the orders that were searched is one.", "The remaining notes are on the crystal's structure and ground state.", "In our tests on oxides of tetravalent or pentavalent Cr, so narrow a gap in r²SCAN with a U was typically a quarter of HSE06's. So it may be several times too narrow, though the only one that we could set against measurement was too wide."]}}